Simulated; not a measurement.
{"property": "capture of carriers at a defect's level", "host": "wurtzite AlN", "formula": "AlN", "space_group": "P6_3mc", "defect": "a vacancy of Al", "symbol": "v_Al", "level": "(-2/-3)", "series": ["Capture at the levels of v_Al in wurtzite AlN", "Capture at the (-2/-3) level of v_Al in wurtzite AlN, alone and with a neighbouring defect", "Capture at the (-2/-3) level of defects on a site of Al in wurtzite AlN", "Capture at the (-2/-3) level of a vacancy on a cation's site, in several hosts"], "method": "Every value is calculated by DFT, and not measured, in our plane-wave PAW DFT code. Each is under its method's name: the screened hybrid HSE06; DD-r²SCAN, which is r²SCAN with a share of 1/ε∞ = 0.236 of unscreened exact exchange; the middle-range hybrid HISS; or plain r²SCAN, whose gap is too narrow. The cell has 160 sites, on r²SCAN's lattice, with one mean-value k-point and smooth cutoffs centred on 480 eV (HSE06 and HISS) and 510 eV (DD-r²SCAN and r²SCAN). Each charge's start came from a search of many sites, shapes and spins in r²SCAN and HSE06, on an earlier build. HSE06 relaxed those starts. To find two states that a downhill path joins, one charge's structure is then given the other charge and relaxed. Each method relaxed both states at those spins, and followed each along the line through the minima, with closed shells kept unpolarised. Lower electronic states were searched for at both minima's structures, and not at the other points. The points take a looser SCF tolerance than the default, which moved a test's energy by under 0.2 meV. Where the carrier leaves its orbital on the defect, the difference of the two curves is extended as a straight line. Levels have Kumagai and Oba's correction (Phys. Rev. B 89, 195205), and count from that method's own band edges. The ions beyond the cell are added, as a second vibration that a point charge displaces, to the relaxation energies, Huang–Rhys factors, light, barriers and cross-sections. Cross-sections follow Alkauskas, Yan and Van de Walle (Phys. Rev. B 90, 075202), on each method's anharmonic curves. All take HSE06's electron–phonon coupling with the bands within 26 meV of the edge, uncorrected for the cell's charge, and a point charge's Sommerfeld factor at HSE06's harmonic mean mass. That analysis is by our own code. There is no spin–orbit coupling, dispersion term, vibrational entropy or narrowing of the gap by vibrations.", "lab_check": {"result": "This kind missed most of the marks that were set before it was compared with measurements. Only its levels passed. The figures are HSE06's, mostly for Si, Ge and GaN, and no gate oxide or silicon nitride was checked.", "levels": "Passed in HSE06 and DD-r²SCAN, and missed in the other two. 55 of 57 were found, and missed by 0.13 eV on average (10% of the gap), and by up to 0.67. DD-r²SCAN's missed by 0.13, HISS's by 0.18 and r²SCAN's by 0.28. Differences within a host missed by 0.14 eV, which is 90% of their mean size, though those over 0.2 eV had the right sign in 93% of pairs. The only three in oxides (Ga₂O₃ and ZnO) were all about 0.4 eV too shallow (34 to 71% of their depth). HSE06's gaps of GaN and AlN are 8% too narrow, and the other hybrids' 5 to 16% too wide. Oxides' gaps may be further off.", "relaxation_energies": "Missed. 20 were too large by 0.17 eV on average (53% of the measured mean), as an offset and not a factor, and the other hybrids' were larger still. In GaN about 0.07 eV of that comes from how the measured ones are defined. Changes within a host were good to 28%, and those over 0.1 eV had the right sign in 96% of pairs. Ten phonon energies were 37% too low, largely as they leave out the ions beyond the cell.", "light": "Missed. All 16 energies were too low, by 0.45 eV on average (17%; DD-r²SCAN's missed by 12% and HISS's by 11%) and by up to 1.3 in ZnO, though changes over 0.2 eV within a host all had the right sign. Ten widths in GaN were within 11% on average, but their order was unreliable.", "cross_sections": "Missed badly. 30 of 44 got a value. The 16 that release under three times their relaxation energy were off by a median factor of 10, and by up to 10⁵. The other 14 were off by a median factor of about 6,000, and by up to 10¹⁰ or more, nearly all too low, as were all 7 at attractive centres.", "barriers": "Missed. The cross-sections' own had a value for only 11, which missed by 0.02 eV on average, or as much as their size. Of the 16 classical barriers on the curves, 8 were under 0.1 eV, and the rest were 0.12 to 2.3 eV. So a high barrier or a small cross-section here doesn't show that the real capture is slow."}, "known_error": "A random sample, of 69 levels of 25 defects, was repeated in HSE06 in a cell about twice as large, at one k-point. In gaps over 2 eV the levels moved by 0.3% of the gap on average, the relaxation energies by 1.5% of their mean and the barriers by 5% of theirs. In narrower gaps those were 1.3%, 7% and 27%, the last mostly in a few cases. Cross-sections typically moved under twofold, but at worst by over 10⁵ (in Ge). By the later, fuller set of those repeats, about one in nine distances between the minima, and one in seven Huang–Rhys factors, moved by 10% or more. Searching 26 crossings in all coordinates changed their barriers by about 20% of their mean, and lowered 5 by over 0.1 eV. In a small cell, VASP's HSE06 repeated 172 sums of the two relaxation energies to 0.3% of their mean in the wider gaps, and to 0.5% in the narrower. In one more it ended in another electronic state, and was 55% higher. A barrier that rests on an extended curve is rough. Searching 61 defects again, with three times the random moves, found a lower state at 7 of their 183 stable charges (4%).", "definitions": "Q is the mass-weighted distance along the straight line from the higher charge's minimum (x = 0) to the lower's (x = 1). A charge's relaxation energy is its energy at the other's structure above its own minimum. Its phonon energy is from the cell's curvature along Q about that minimum, and its Huang–Rhys factor counts the phonons in its relaxation. A barrier on the curves is the least classical energy at which the two states meet, with the carrier at its band's edge. Tunnelling or a crossing off the line can make a real activation energy far lower, and a repulsive centre's field adds to it. Marcus's is (released − λ)²/4λ, for the mean relaxation energy λ, where the two are within twofold. A capture is inverted if it releases more than the final charge's relaxation energy. Light's energies are vertical ones, between the level and that band's edge. They're given where they lie in the gap and both charges keep the carrier on the defect, and don't show that it glows. A width is at half height, for a Gaussian. It takes one vibration along the line for all those in the cell, and so is narrower than they would give wherever soft and stiff ones both take part. A cross-section is for direct capture by many phonons alone, into one final structure, and is the coefficient over √(3kT/m), with the density-of-states mass. It leaves out capture through excited or hydrogen-like states, other vibrations, Auger capture and light, so a real one can be far larger. The carrier is taken to be in its band, though many oxides trap holes by themselves. A host's atom between the sites, with an empty site beside it, has sometimes just swung aside by about 1 Å, with its bonds whole. A small v is a vacancy.", "notes_with_values_in_HSE06_unless_they_name_another_method": ["Some of these results are doubtful; see the notes after them."], "band_gap_eV": {"HSE06": 5.59, "DD-r²SCAN": 6.65, "HISS": 6.62, "r²SCAN": 4.91}, "level_above_valence_band_eV": {"HSE06": 2.8, "DD-r²SCAN": 3.38, "HISS": 3.33, "r²SCAN": 2.32}, "distance_between_the_minima_u½Å": {"HSE06": 1.32, "DD-r²SCAN": 1.32, "HISS": 1.32, "r²SCAN": 1.19}, "longest_move_of_an_atom_Å": {"HSE06": 0.13, "DD-r²SCAN": 0.13, "HISS": 0.13, "r²SCAN": 0.12}, "part_of_each_relaxation_energy_from_ions_beyond_the_cell_eV": 0.2, "states": [{"charge": -2, "net_spin_μB": 1, "structure_in_HSE06": "A 4-fold site of Al is empty.", "relaxation_energy_eV": {"HSE06": 0.65, "DD-r²SCAN": 0.82, "HISS": 0.89, "r²SCAN": 0.44}, "phonon_energy_meV": {"HSE06": 52, "DD-r²SCAN": 55, "HISS": 57, "r²SCAN": 46}, "Huang_Rhys_factor": {"HSE06": 10.0, "DD-r²SCAN": 13.0, "HISS": 14.0, "r²SCAN": 7.0}}, {"charge": -3, "net_spin_μB": 0, "structure_in_HSE06": "A 4-fold site of Al is empty.", "relaxation_energy_eV": {"HSE06": 0.83, "DD-r²SCAN": 0.89, "HISS": 0.93, "r²SCAN": 0.69}, "phonon_energy_meV": {"HSE06": 57, "DD-r²SCAN": 59, "HISS": 61, "r²SCAN": 55}, "Huang_Rhys_factor": {"HSE06": 13.0, "DD-r²SCAN": 13.0, "HISS": 14.0, "r²SCAN": 11.0}}], "electron_capture": {"reaction": "v_Al(-2) + e⁻ → v_Al(-3)", "centre": "repulsive", "energy_released_eV": {"HSE06": 2.79, "DD-r²SCAN": 3.26, "HISS": 3.29, "r²SCAN": 2.59}, "Marcus's_barrier_eV": {"HSE06": 1.43, "DD-r²SCAN": 1.69, "HISS": 1.54, "r²SCAN": 1.8}, "emitted_light_eV": {"HSE06": 1.96, "DD-r²SCAN": 2.37, "HISS": 2.35, "r²SCAN": 1.89}, "its_width_at_0_K_eV": {"HSE06": 0.57, "DD-r²SCAN": 0.59, "HISS": 0.6, "r²SCAN": 0.54}, "absorbed_light_that_frees_the_carrier_eV": {"HSE06": 3.44, "DD-r²SCAN": 4.09, "HISS": 4.18, "r²SCAN": 3.03}, "doubts_on_the_cross_section": "In HSE06 the capture releases over three times its relaxation energy, where one vibration gives far too little, and other routes usually take over. The coupling along the line is very weak, as it is where symmetry forbids it, so other vibrations, or a band just past the edge, may carry the capture.", "direct_multiphonon_cross_section_at_300_K_cm²": {"HSE06": "under 1e-24", "DD-r²SCAN": "under 1e-24", "HISS": "under 1e-24", "r²SCAN": "under 1e-24"}, "in_HSE06": {"coupling_eV_per_u½Å": 0.0004, "coupling_taken_at": "v_Al(-2)", "Sommerfeld_factor_at_300_K": 0.00012}}, "hole_capture": {"reaction": "v_Al(-3) + h⁺ → v_Al(-2)", "centre": "attractive", "energy_released_eV": {"HSE06": 2.8, "DD-r²SCAN": 3.38, "HISS": 3.33, "r²SCAN": 2.32}, "barrier_rests_on_an_extended_curve_in": "HSE06, DD-r²SCAN and HISS", "barrier_on_the_curves_eV": {"DD-r²SCAN": "over 2.5", "r²SCAN": "not found, as the level stops moving"}, "Marcus's_barrier_eV": {"HSE06": 1.44, "DD-r²SCAN": 1.87, "HISS": 1.6, "r²SCAN": 1.36}, "emitted_light_eV": {"HSE06": 2.15, "DD-r²SCAN": 2.56, "HISS": 2.44, "r²SCAN": 1.88}, "its_width_at_0_K_eV": {"DD-r²SCAN": 0.53, "HISS": 0.58, "r²SCAN": 0.39}, "absorbed_light_that_frees_the_carrier_eV": {"HSE06": 3.63, "DD-r²SCAN": 4.27, "HISS": 4.26, "r²SCAN": 3.01}, "doubts_on_the_cross_section": "In HSE06 the capture releases over three times its relaxation energy, where one vibration gives far too little, and other routes usually take over. An attractive centre often captures much faster through its hydrogen-like states.", "direct_multiphonon_cross_section_at_300_K_cm²": {"HSE06": 4.4e-23, "DD-r²SCAN": "under 1e-24", "HISS": 3e-24}, "in_HSE06": {"coupling_eV_per_u½Å": 0.027, "coupling_taken_at": "v_Al(-2)", "Sommerfeld_factor_at_300_K": 47.0, "coefficient_at_300_K_cm³_per_s": 4e-16, "cross_section_cm²": {"150 K": 3e-23, "450 K": 1.6e-22}, "its_activation_energy_near_300_K_eV": 0.05}}, "agreement_between_methods": {"the_level_lies": {"in the gap's upper half": "HSE06, DD-r²SCAN and HISS", "in the gap's lower half": "r²SCAN"}, "the_lower_barrier_on_the_curves_is": {"the electron's": "HSE06, DD-r²SCAN and HISS"}, "the_electron's_capture_is": {"inverted": "HSE06, DD-r²SCAN, HISS and r²SCAN"}, "the_hole's_capture_is": {"inverted": "HSE06, DD-r²SCAN, HISS and r²SCAN"}, "range_of_λ_among_the_hybrids_as_percent_of_its_mean": 21}, "atoms_in_HSE06": {"orbital_that_takes_the_carrier": "By Löwdin's projections at x = 0.5 and one k-point, which can make like atoms differ, it has 68% on N3 (mostly p), and 3% on the half of the atoms that is furthest from the defect.", "bonds_and_near_distances_that_change_most_Å_from_-2_to_-3": ["Al4–N4 2.590 → 2.370", "N1–N4 3.492 → 3.603", "N2–N4 3.494 → 3.605", "Al1–N3 1.885 → 1.797", "Al2–N3 1.866 → 1.782", "N3–Al3 1.866 → 1.782", "Al4–N6 1.997 → 2.068", "N4–N3 3.549 → 3.609", "N5–Al1 1.862 → 1.902"], "shortest_distances_between_a_vacancy's_neighbours_Å": ["N–N 3.43 → 3.46 (3.11 in the perfect crystal)", "N–N 3.47 → 3.48 (3.11 in the perfect crystal)", "N–N 3.48 → 3.48 (3.11 in the perfect crystal)", "N–N 3.49 → 3.60 (3.07 in the perfect crystal)", "N–N 3.49 → 3.61 (3.07 in the perfect crystal)", "N–N 3.55 → 3.61 (3.07 in the perfect crystal)"], "columns": "atom | place at x = 0, in Å from the defect's middle | move to x = 1, in Å | moments at x = 0 and 1, in μB | Bader charges likewise", "nearest_atoms": ["N1 | -1.71 -0.97 -0.64 | -0.02 -0.03 0.00 | 0.02 0.00 | -2.40 -2.42", "N2 | 1.71 -0.98 -0.64 | 0.02 -0.03 0.00 | 0.02 0.00 | -2.40 -2.42", "N3 | 0.00 2.05 -0.68 | 0.00 -0.04 0.04 | 0.71 0.00 | -1.77 -2.42", "N4 | 0.00 0.02 2.24 | 0.00 -0.02 0.12 | 0.02 0.00 | -2.42 -2.44", "N5 | 0.00 -0.01 -3.09 | 0.00 0.01 0.01 | 0.01 0.00 | -2.48 -2.49", "Al1 | 0.00 1.77 -2.54 | 0.00 0.01 0.12 | 0.03 0.00 | 2.48 2.48", "Al2 | 1.60 2.69 0.03 | -0.07 -0.01 -0.04 | 0.03 0.00 | 2.48 2.48", "Al3 | -1.60 2.69 0.03 | 0.07 -0.01 -0.04 | 0.03 0.00 | 2.48 2.48", "Al4 | 0.00 0.00 4.83 | 0.00 0.00 -0.10 | 0.00 0.00 | 2.49 2.49", "N6 | 0.00 0.00 6.83 | 0.00 0.00 -0.03 | 0.00 0.00 | -2.48 -2.47"]}, "curves_in_HSE06": {"columns": "x | Q in u½Å | the cell's energy in eV above its own minimum, of v_Al(-2) | of v_Al(-3). Brackets mark a point that the curve leaves out, as one charge's electrons are changing their state there or before it, and a dash one that wasn't obtained.", "points": ["-2.18 | -2.87 | 2.594 | 5.737", "-1.59 | -2.10 | 1.396 | 3.912", "-1.04 | -1.37 | 0.598 | 2.482", "-0.50 | -0.66 | 0.142 | 1.388", "0.00 | 0.00 | 0.000 | 0.630", "0.25 | 0.33 | 0.034 | 0.359", "0.50 | 0.66 | 0.136 | 0.162", "0.75 | 0.99 | 0.298 | 0.041", "1.00 | 1.32 | (0.446) | 0.000", "1.46 | 1.93 | (0.675) | 0.147", "1.93 | 2.54 | (1.203) | 0.613", "2.39 | 3.15 | (2.066) | 1.416", "2.85 | 3.76 | (3.327) | 2.622"]}, "host_crystal": {"primitive_cell_Å": ["3.1071 0.0000 0.0000", "-1.5536 2.6908 0.0000", "0.0000 0.0000 4.9789"], "supercell_matrix": [[-4, 0, 0], [1, -2, 2], [2, 5, 0]], "nearest_image_Å": 12.4, "means_over_directions_in_r²SCAN": {"optical_permittivity": 4.24, "static_permittivity": 8.23, "mean_longitudinal_optical_phonon_meV": 113}, "masses_of_one_band_and_valley_in_HSE06": {"electron": {"density_of_states": 0.3, "harmonic_mean": 0.3}, "hole": {"density_of_states": 1.6, "harmonic_mean": 0.64}}}, "notes_on_the_results": {"notes_with_values_in_HSE06_unless_they_name_another_method": ["This v_Al(-2) lies 0.02 eV above the lowest that was found at that charge. The level between the two charges' lowest states is at 2.82 eV from the valence band's edge.", "In HSE06 the carrier changes its orbital on the defect between the minima. The curves keep to one orbital, so barriers beyond that change are less sure.", "In r²SCAN the level stops moving along the line before it reaches the valence band. An excited state, which an extended curve may follow, or other motions could still take it there, so this doesn't show that holes are captured slowly.", "In r²SCAN the carrier moves to other atoms on the way to the valence band, and the curves follow it. Its first orbital might still reach the band."]}, "run_times": ["HSE06 relaxation and search for lower electronic states in our DFT code, 3 runs (159 atoms): 16 to 23 s each on one H200.", "HSE06 in our DFT code: both charges' relaxations, the points of both curves, and the searches for lower electronic states (159 atoms): 135 s on one H200.", "HSE06 relaxation of the perfect supercell, and band edges in the primitive cell, in our DFT code (160 atoms): 16 s on one H200.", "HSE06 electron–phonon couplings with the band edges in our DFT code (159 atoms): 85 s on one H200.", "DD-r²SCAN in our DFT code: both charges' relaxations, the points of both curves, and the searches for lower electronic states (159 atoms): 168 s on one H200.", "DD-r²SCAN relaxation of the perfect supercell, and band edges in the primitive cell, in our DFT code (160 atoms): 17 s on one H200.", "HISS in our DFT code: both charges' relaxations, the points of both curves, and the searches for lower electronic states (159 atoms): 134 s on one H200.", "HISS relaxation of the perfect supercell, and band edges in the primitive cell, in our DFT code (160 atoms): 34 s on one H200.", "r²SCAN in our DFT code: both charges' relaxations, the points of both curves, and the searches for lower electronic states (159 atoms): 516 s on 32 vCPUs (AMD EPYC).", "r²SCAN relaxation of the perfect supercell, and band edges in the primitive cell, in our DFT code (160 atoms): 12 s on one H200."]}